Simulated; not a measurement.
{"formula": "Rb3NiO3", "space_group": "Cmcm", "property": "magnetic ordering temperature, exchange couplings and magnons", "method": {"name": "r²SCAN+U (U = 2.4 eV on Ni) fit to collinear orders' energies, with a classical Monte Carlo", "program": "The DFT code and UppASD 6.0.2", "known_error": "On oxides and fluorides with a U it was mostly too low, and came within a quarter of the measured ordering temperature for 7 of 9 in our first test but only 1 of 11 in a second, where it gave 0.1 to 2 times the measured one, and it was far too high for a ferromagnetic iodide."}, "notes": ["These values belong to the calculated collinear order, which may well not be the real one, and another order would have others.", "The couplings are from the energies of collinear orders, with the relaxed crystal held. 16 runs were made, in cells of up to 28 atoms. The k-meshes have 16 to 36 points.", "The model leaves out anisotropy, which can hold a collinear order against a small gain.", "The Curie–Weiss temperature is much rougher than an ordering temperature, and can have the wrong sign where couplings compete.", "A coupling's neighbours are the number of such pairs that an atom of its first site has, on average.", "With the same couplings, quantum spins S would have mean-field and Curie–Weiss temperatures (S + 1)/S times as large as these classical ones.", "With a U the couplings and magnons may still be too strong. Classical spins order too low, which can hide that in the temperature.", "The remaining notes are on the crystal's structure and ground state.", "In our tests on oxides, the gap in r²SCAN with a U missed measured ones by 0.5 eV on average, and was about as often too wide as too narrow.", "r²SCAN+U can choose the wrong magnetic order, or give one to a crystal that really has none."], "caution": "Some of these results are doubtful; see the notes after them.", "values": {"neel_temperature_K": null, "mean_field_temperature_K": null, "curie_weiss_temperature_K": 0.063, "model_keeps_the_order": false, "magnon_bandwidth_meV": null, "mean_spins_with_what_they_induce_μB": {"Ni": 3.0}, "chief_couplings": [{"pair": "Ni–Ni", "distance_Å": 5.37, "neighbours": 2, "spins": "half opposed", "J_meV": 0.02}, {"pair": "Ni–Ni", "distance_Å": 5.56, "neighbours": 4, "spins": "half opposed", "J_meV": 0.36}, {"pair": "Ni–Ni", "distance_Å": 5.79, "neighbours": 2, "spins": "opposed", "J_meV": -0.45}, {"pair": "Ni–Ni", "distance_Å": 7.29, "neighbours": 4, "spins": "half opposed", "J_meV": -0.1}, {"pair": "Ni–Ni", "distance_Å": 7.34, "neighbours": 2, "spins": "half opposed", "J_meV": 0.15}, {"pair": "Ni–Ni", "distance_Å": 9.24, "neighbours": 2, "spins": "opposed", "J_meV": -0.23}]}, "structure": {"cell": {"a": 9.236, "b": 11.271, "c": 5.789}, "sites": [["Rb", "4c", 0, 0.1063, 0.25], ["Rb", "8g", 0.2061, 0.3829, 0.25], ["Ni", "4c", 0, 0.7007, 0.25], ["O", "4c", 0, 0.8632, 0.25], ["O", "8g", 0.1731, 0.6392, 0.25]], "relaxed_in": "r²SCAN+U (U = 2.4 eV on Ni)", "starting_structure": "a calculated one from the Alexandria database"}, "ground_state": {"method": "r²SCAN+U", "program": "dft", "energy_above_hull_meV_per_atom": 30, "magnetic_order": "antiferromagnetic"}, "notes_on_the_results": {"notes": ["Some of its fitted couplings may be false, so none of these values can be relied on.", "They are fitted to E = −Σ J e·e over pairs of unit vectors, so a positive J favours parallel spins. There are 7 couplings, out to 9.3 Å, which take in those of longer bonds. Of the couplings, 1 is too small to tell from none, and taken as none. The fit misses the energies by 0.00 meV per spin, where those energies span 2.5 meV per spin.", "All of one atom's couplings add up to: Ni +1.36 meV. In such a sum each counts as positive where it favours this order. In the model, parallel spins lie 0.67 meV per spin above this order, with the structure held.", "Cooled in UppASD, the model ends in a spiral or canted state, 0.02 meV per spin below this order. That gain is 3.0% of the cooled state's energy. In that state the Ni–Ni pairs at 5.56 Å that are opposed in this order have a mean cosine of +0.97, and the Ni–Ni pairs at 5.56 Å that are parallel in this order have a mean cosine of −0.97.", "In a classical Monte Carlo (UppASD) the cooled state orders at 2.4 K, against 5.4 K in mean field. Since that state isn't the collinear order that was calculated, neither of its temperatures is given as a value. The order's stiffness depends on distant couplings, which stand in for all longer ones, so the Monte Carlo's figure is rough.", "The fit has strong couplings of opposite signs at about 7.3 Å. They may stand in for a longer bond that it lacks, in which case its ordering temperature and magnons may be far off.", "The remaining notes are on the crystal's structure and ground state.", "The crystal lies 30 meV per atom above another structure of this formula, one built by analogy with a form of Rb₃MnO₃, in space group C2/m."]}, "run_times": {"this_property": ["r²SCAN+U single point, 9 runs (28 atoms, spin-polarised): from 8 s (18 k-points) to 42 s (3×3×3 k-mesh) on 16 vCPUs (Intel Xeon), summing to 3.0 min.", "r²SCAN+U single point, 7 runs (spin-polarised): from 34 s (28 atoms, 16 k-points) to 1.9 min (28 atoms, 18 k-points) on 4 vCPUs (Intel Xeon), summing to 7.7 min.", "UppASD, classical Heisenberg Monte Carlo temperature scan with the model's ground state (4 spins and 32 couplings per cell, supercells of some thousands of spins): 45 s on 16 vCPUs (AMD EPYC).", "Together these used 91 vCPU-minutes."]}}